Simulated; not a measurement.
{"material": "amorphous SiO₂/largely crystalline HfO₂ with an oxide layer of 75% Ti and 25% Bi", "family": "dipole layers between amorphous silica and largely crystalline hafnia", "design": {"dopant": "Ti", "codopant": "Bi", "share": 25}, "added_cations_1e14_per_cm2": {"Bi": 1.81, "Ti": 5.44}, "method": "Learned potentials made this structure. NEP89 quenched the two films, and PET-MAD relaxed them, and then, with every mass set to 25 u, melted the middle of the stack at 5000 K, held it at 3200 K for 4.5 ps, cooled it to 1400 K in 9 ps and then to 100 K, and relaxed it. r²SCAN at 500 eV (PAW, Γ point, dipole correction) then relaxed it for up to 12 steps, towards 0.12 eV/Å. Atoms tagged 0 stayed where the potentials put them, and those tagged 2 moved as one body. The undoped stacks' and crystalline oxides' values were calculated beforehand in the DFT code, with the same PAW files. A threshold shift is the vacuum step of a blank, which is the same stack with a layer of HfO₂, less this stack's.", "check_against_measurements": "This method missed its check: for six elements, differences between mean shifts were 0.32 V off, where 0.25 was allowed and predicting no change gives 0.44. That supports a large change's direction, and not its size. The other quantities are unchecked. No measured shift was compared for Bi. Measured with Ti alone, in other stacks: about +0.25 V for 1 nm of its oxide (Maeng et al., Applied Physics Letters 96, 082905, 2010).", "limits": "There is no silicon channel, gate metal or fixed charge, and the layer was put at the interface by hand. The potentials have no explicit long-range electrostatics. PET-MAD's energies favour large dipoles more than r²SCAN's do, so it probably exaggerates differences between layers. The slab's free faces can set its gap. The melt's height is fixed by an assumed volume for each oxide, which the added thickness mostly repeats.", "note": "This is one small glass. Its step scatters from glass to glass by 0.6 to 1.2 V, depending on the layer, so only the mean of many is a prediction. A state's shares are as the DFT code divides it among the atoms, and another division would give other shares.", "zero_of_the_shifts": "The blank only adds HfO₂ to HfO₂, which should shift nothing, yet its vacuum step lies 0.26 ± 0.05 V from that of the stack with no layer, for an unknown cause. So the zero of these shifts is unsure by about that much, and those from the blank were mostly more negative than the measured ones.", "threshold_shift_of_all_cells_V": {"mean": -0.28, "standard_error": 0.057, "cells": 126, "mean_from_the_stack_with_no_layer": -0.018}, "r2SCAN": {"vacuum_step_hafnia_less_silica_eV": -0.089, "slab_gap_eV": 2.892, "highest_filled_state_shares": {"Si": 0.0, "O": 0.94, "Hf": 0.06, "Ti": 0.0, "Bi": 0.0}, "lowest_empty_state_shares": {"Si": 0.0, "O": 0.19, "Hf": 0.03, "Ti": 0.77, "Bi": 0.0}, "threshold_shift_V": -1.152, "largest_force_left_eV_per_angstrom": 0.102, "dopants": {"Bi": {"effective_coordination_number": 3.12, "oxygen_bond_angstrom": 2.161, "share_of_its_oxygens_on_Si": 0.67, "share_of_its_oxygens_on_Hf": 0.5}, "Ti": {"effective_coordination_number": 4.62, "oxygen_bond_angstrom": 1.897, "share_of_its_oxygens_on_Si": 0.29, "share_of_its_oxygens_on_Hf": 0.71}}, "Si_O_Si_bridges": 39, "oxygens_on_one_Si": 17, "O_O_bonds": 0}, "structure_from_the_learned_potentials": {"cell_angstrom": [10.5, 10.5, 29.0], "elements": "Si Si O O O O Si Si O Si Si Si O O Si O O O O O Si Si Si O Si Si O O Si Si O Si O O O O O Si Si O O O O O O O O O O O Si O Si O O O Si O O O Si O O O O O O O O Si Si O O O O O Hf Hf Hf O O O Hf O O O O O Hf O Hf O Hf O O O O Hf O O Hf O Hf Hf Hf O O Hf Hf O Hf O O O O O Hf O O O O O Hf Hf Hf O Hf O Hf O O O O O O Hf O O O O O Hf O Hf Ti Ti O O Ti O O O O O O O O Bi O O O Ti Ti O Bi Ti O", "tags": "11101110100010000010101010011111000100001110011001001010010111100110010111211111121212222121212112221222111211222212111221212112221111222222112111111111111111111111111", "positions_angstrom": [[1.148, 1.802, 14.512], [8.267, 0.875, 9.145], [2.03, 5.766, 9.54], [2.651, 1.291, 7.164], [2.094, 1.942, 15.872], [9.898, 6.242, 10.393], [2.597, 7.165, 14.77], [8.625, 1.405, 6.055], [1.725, 7.913, 13.47], [2.862, 2.906, 7.095], [1.826, 6.92, 8.448], [10.411, 3.842, 6.005], [5.331, 5.834, 12.74], [6.499, 3.457, 7.328], [7.624, 4.631, 7.372], [4.256, 3.054, 6.173], [7.015, 5.874, 6.548], [8.949, 10.359, 5.632], [7.431, 6.144, 11.367], [7.37, 8.236, 5.506], [9.36, 9.028, 10.544], [3.783, 0.12, 7.202], [2.896, 4.438, 9.864], [3.461, 9.398, 6.171], [8.511, 5.395, 10.39], [7.291, 8.768, 8.713], [8.755, 1.414, 7.698], [7.517, 5.423, 14.031], [1.504, 1.168, 17.181], [7.754, 2.894, 11.514], [10.264, 8.576, 11.713], [4.991, 4.479, 11.922], [2.096, 7.242, 5.301], [6.136, 8.044, 7.823], [7.091, 1.838, 5.569], [3.845, 3.753, 12.831], [9.135, 4.276, 6.918], [0.604, 6.722, 5.789], [6.324, 7.329, 6.359], [3.176, 3.6, 8.553], [1.512, 2.862, 13.389], [10.186, 2.187, 15.097], [7.746, 1.939, 10.196], [7.843, 4.937, 8.936], [9.776, 2.42, 5.423], [7.975, 8.307, 10.134], [1.624, 8.363, 9.207], [1.421, 3.504, 6.588], [3.222, 7.095, 7.624], [10.03, 4.736, 15.557], [3.409, 7.758, 6.146], [8.639, 8.682, 7.754], [6.86, 6.376, 12.883], [4.869, 7.239, 5.637], [2.236, 10.343, 10.929], [10.0, 7.893, 5.524], [8.78, 8.806, 6.105], [1.268, 0.268, 13.965], [7.026, 10.352, 8.96], [6.253, 3.489, 11.722], [2.256, 3.896, 12.434], [8.661, 4.076, 18.096], [2.115, 3.441, 10.876], [5.224, 0.85, 6.977], [3.758, 9.966, 8.663], [1.773, 5.428, 12.392], [4.333, 4.846, 10.491], [0.204, 5.249, 5.168], [0.657, 6.54, 7.406], [2.859, 9.287, 9.852], [5.748, 2.313, 6.456], [9.475, 10.477, 9.885], [8.43, 0.444, 18.641], [3.596, 9.332, 19.683], [7.826, 2.478, 23.826], [5.928, 0.727, 18.231], [4.691, 4.132, 19.68], [10.03, 4.234, 19.728], [2.092, 5.823, 18.531], [9.343, 7.937, 14.902], [6.814, 0.157, 14.238], [2.576, 5.982, 23.82], [4.706, 7.567, 19.76], [10.268, 2.481, 23.769], [5.462, 6.062, 16.383], [7.828, 5.976, 23.822], [2.569, 9.482, 23.824], [10.222, 7.733, 21.813], [8.972, 7.73, 23.399], [0.933, 10.169, 16.726], [6.386, 9.478, 22.299], [6.115, 2.431, 20.19], [8.973, 0.727, 23.401], [9.175, 10.304, 14.936], [7.499, 4.224, 22.01], [3.768, 8.376, 10.882], [3.515, 7.322, 17.962], [3.72, 0.729, 23.399], [4.972, 0.728, 21.815], [7.501, 0.725, 22.013], [8.222, 1.528, 14.683], [4.972, 7.727, 21.812], [3.72, 7.731, 23.396], [3.722, 4.23, 23.401], [10.182, 0.965, 19.723], [0.898, 7.57, 18.388], [6.122, 7.742, 18.302], [1.136, 5.983, 22.293], [5.054, 8.039, 16.438], [8.158, 6.37, 16.642], [6.386, 5.977, 22.298], [7.5, 7.729, 22.011], [4.972, 4.228, 21.816], [10.223, 0.729, 21.814], [0.515, 9.538, 20.048], [10.269, 5.982, 23.766], [7.319, 5.846, 18.335], [3.626, 2.506, 19.844], [8.652, 8.466, 18.969], [2.25, 7.733, 22.005], [2.251, 0.732, 22.008], [0.822, 2.54, 20.236], [6.385, 2.475, 22.299], [4.498, 0.776, 19.689], [1.133, 9.482, 22.294], [6.108, 5.953, 20.139], [2.36, 9.093, 17.967], [10.264, 9.482, 23.769], [1.137, 2.481, 22.296], [2.575, 2.482, 23.825], [8.811, 2.507, 19.973], [6.216, 9.48, 20.148], [0.167, 1.876, 17.77], [3.844, 9.545, 16.774], [5.011, 9.478, 23.767], [8.973, 4.226, 23.397], [5.017, 2.478, 23.773], [5.018, 5.982, 23.772], [7.821, 9.478, 23.832], [2.251, 4.231, 22.01], [2.496, 0.713, 18.362], [7.351, 2.314, 18.537], [10.223, 4.227, 21.811], [0.428, 9.179, 14.974], [7.639, 9.126, 14.712], [7.168, 9.555, 18.558], [0.882, 5.862, 20.209], [1.702, 7.904, 15.937], [8.906, 6.084, 15.03], [0.639, 4.443, 17.995], [3.486, 4.463, 17.863], [9.85, 6.156, 13.198], [3.523, 5.869, 20.023], [4.06, 7.836, 14.628], [6.168, 4.091, 18.229], [2.697, 5.606, 15.15], [8.239, 2.175, 12.842], [3.244, 9.502, 12.613], [6.95, 7.904, 13.441], [8.848, 4.011, 11.148], [7.997, 2.443, 16.442], [0.394, 6.627, 12.003], [9.849, 3.464, 16.75], [8.912, 6.037, 19.656], [4.339, 4.44, 15.925], [10.097, 7.699, 19.723], [6.851, 9.045, 16.359]]}, "structure_after_r2SCAN": {"cell_angstrom": [10.5, 10.5, 29.0], "elements": "Si Si O O O O Si Si O Si Si Si O O Si O O O O O Si Si Si O Si Si O O Si Si O Si O O O O O Si Si O O O O O O O O O O O Si O Si O O O Si O O O Si O O O O O O O O Si Si O O O O O Hf Hf Hf O O O Hf O O O O O Hf O Hf O Hf O O O O Hf O O Hf O Hf Hf Hf O O Hf Hf O Hf O O O O O Hf O O O O O Hf Hf Hf O Hf O Hf O O O O O O Hf O O O O O Hf O Hf Ti Ti O O Ti O O O O O O O O Bi O O O Ti Ti O Bi Ti O", "tags": "11101110100010000010101010011111000100001110011001001010010111100110010111211111121212222121212112221222111211222212111221212112221111222222112111111111111111111111111", "positions_angstrom": [[0.886, 1.585, 14.418], [8.223, 0.914, 9.139], [1.928, 5.73, 9.512], [2.651, 1.291, 7.164], [1.742, 1.696, 15.838], [9.797, 6.21, 10.45], [2.355, 6.886, 14.639], [8.625, 1.405, 6.055], [1.582, 7.735, 13.323], [2.862, 2.906, 7.095], [1.826, 6.92, 8.448], [10.411, 3.842, 6.005], [5.171, 5.731, 12.742], [6.499, 3.457, 7.328], [7.624, 4.631, 7.372], [4.256, 3.054, 6.173], [7.015, 5.874, 6.548], [8.949, 10.359, 5.632], [7.27, 6.128, 11.308], [7.37, 8.236, 5.506], [9.25, 9.111, 10.669], [3.783, 0.12, 7.202], [2.768, 4.395, 9.859], [3.461, 9.398, 6.171], [8.414, 5.371, 10.422], [7.291, 8.768, 8.713], [8.755, 1.414, 7.698], [7.392, 5.261, 13.903], [1.086, 0.843, 17.073], [7.572, 2.861, 11.436], [10.129, 8.588, 11.823], [4.812, 4.396, 11.924], [2.096, 7.242, 5.301], [6.136, 8.044, 7.823], [7.091, 1.838, 5.569], [3.673, 3.613, 12.791], [9.135, 4.276, 6.918], [0.604, 6.722, 5.789], [6.324, 7.329, 6.359], [3.176, 3.6, 8.553], [1.356, 2.666, 13.34], [9.892, 1.952, 14.925], [7.609, 2.071, 10.018], [7.843, 4.937, 8.936], [9.776, 2.42, 5.423], [7.945, 8.324, 10.15], [1.633, 8.357, 9.199], [1.421, 3.504, 6.588], [3.222, 7.095, 7.624], [9.703, 4.456, 15.519], [3.409, 7.758, 6.146], [8.639, 8.682, 7.754], [6.702, 6.259, 12.83], [4.869, 7.239, 5.637], [2.223, 10.308, 10.943], [10.0, 7.893, 5.524], [8.78, 8.806, 6.105], [1.07, 0.066, 13.853], [7.026, 10.352, 8.96], [6.073, 3.433, 11.655], [2.078, 3.732, 12.403], [8.162, 3.714, 17.983], [1.974, 3.353, 10.814], [5.224, 0.85, 6.977], [3.758, 9.966, 8.663], [1.561, 5.252, 12.384], [4.162, 4.841, 10.523], [0.204, 5.249, 5.168], [0.657, 6.54, 7.406], [2.865, 9.277, 9.857], [5.748, 2.313, 6.456], [9.379, 10.557, 10.006], [7.955, 0.101, 18.486], [3.084, 8.936, 19.55], [7.244, 2.099, 23.722], [5.446, 0.358, 18.126], [4.164, 3.733, 19.58], [9.484, 3.884, 19.635], [1.592, 5.484, 18.449], [9.024, 7.768, 15.113], [6.476, -0.042, 14.299], [1.994, 5.603, 23.716], [4.199, 7.189, 19.656], [9.686, 2.102, 23.665], [5.143, 5.684, 16.396], [7.246, 5.597, 23.717], [1.988, 9.102, 23.72], [9.64, 7.354, 21.708], [8.391, 7.351, 23.295], [0.578, 9.862, 16.502], [5.804, 9.098, 22.195], [5.591, 2.062, 20.07], [8.392, 0.348, 23.297], [8.924, 10.064, 14.522], [6.917, 3.845, 21.906], [3.772, 8.353, 10.868], [3.081, 6.937, 17.826], [3.138, 0.35, 23.295], [4.39, 0.349, 21.71], [6.919, 0.346, 21.909], [7.943, 1.291, 14.499], [4.39, 7.348, 21.708], [3.138, 7.352, 23.292], [3.14, 3.851, 23.297], [9.66, 0.59, 19.621], [0.443, 7.228, 18.254], [5.689, 7.391, 18.251], [0.554, 5.604, 22.189], [4.727, 7.692, 16.379], [7.769, 6.055, 16.593], [5.804, 5.598, 22.194], [6.918, 7.35, 21.907], [4.39, 3.849, 21.712], [9.641, 0.35, 21.709], [-0.007, 9.169, 19.97], [9.687, 5.603, 23.662], [6.773, 5.44, 18.19], [3.104, 2.117, 19.754], [8.171, 8.165, 18.945], [1.668, 7.354, 21.901], [1.669, 0.353, 21.904], [0.273, 2.166, 20.122], [5.803, 2.096, 22.195], [3.995, 0.388, 19.58], [0.552, 9.103, 22.19], [5.57, 5.53, 19.997], [1.945, 8.718, 17.783], [9.682, 9.103, 23.664], [0.555, 2.102, 22.192], [1.993, 2.102, 23.721], [8.28, 2.14, 19.854], [5.674, 9.14, 20.05], [-0.286, 1.498, 17.632], [3.509, 9.182, 16.686], [4.429, 9.098, 23.663], [8.391, 3.847, 23.292], [4.435, 2.098, 23.669], [4.437, 5.602, 23.668], [7.239, 9.099, 23.728], [1.669, 3.852, 21.906], [2.06, 0.327, 18.237], [6.853, 1.936, 18.412], [9.641, 3.848, 21.707], [0.147, 8.91, 14.733], [7.36, 8.926, 14.724], [6.687, 9.208, 18.47], [0.336, 5.519, 20.098], [1.39, 7.607, 15.754], [8.663, 5.889, 15.075], [0.154, 4.067, 17.934], [2.982, 4.109, 17.765], [9.741, 6.21, 13.286], [2.989, 5.509, 19.932], [3.83, 7.535, 14.532], [5.63, 3.657, 18.064], [2.441, 5.326, 15.012], [7.952, 1.92, 12.65], [3.153, 9.382, 12.638], [6.758, 7.777, 13.4], [8.692, 4.0, 11.24], [7.652, 2.106, 16.29], [0.284, 6.564, 12.045], [9.428, 3.138, 16.673], [8.384, 5.695, 19.502], [3.969, 4.076, 15.916], [9.607, 7.344, 19.622], [6.513, 8.74, 16.354]]}, "run_times": ["melt and quench of 2 cells with the learned potential PET-MAD, 64 runs (167 atoms): 2,158 to 6,281 s each on 4 vCPUs (AMD EPYC, Intel Xeon).", "r²SCAN relaxation, 128 runs (167 atoms): 103 to 1,185 s each on 16 vCPUs (AMD EPYC, Intel Xeon).", "HSE06 single point, 4 runs (167 atoms): 488 to 725 s each on 16 vCPUs (AMD EPYC, Intel Xeon)."]}